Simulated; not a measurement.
{"series": "A free film of ZrO2 with faces that come from the fluorite cube's {100}, 8 layers of cations thick, with its lattice free, bare", "what_changes": "the phase and its face", "about": "These values are gathered from the members' own records, and the series may have further members that aren't given here. A pair of members is compared in the methods that have both. The methods disagree on it if two put it in opposite orders, each by more than any stated margin, and it's otherwise too close to tell if one is within that margin. Signs are counted likewise. A percentage is null where the mean size is within the margin. Agreement between methods doesn't show that they're right.", "quantities": [{"quantity": "the mean surface energy of its two faces, in J/m²", "methods_and_checks": ["Single points, in VASP unless another code is named, on r²SCAN+rVV10 structures that the learned potential PET-MAD searched, at 0 K with static nuclei. One-shot HSE06 is HSE06's energy and levels on r²SCAN+rVV10's orbitals, without self-consistency. r²SCAN+rVV10's bare surface energies, as means over Wulff shapes, against 17 measured on oxides, nearly all by calorimetry on powders: 28% off on average (our mark is 25%), and 7 are too large in size; the changes between them are 79% off (mark 50%), and 37 of 49 go the right way. This missed our marks. The measurements disagree too: monoclinic ZrO2 has 3.45 J/m² by its heat of solution (Radha et al., 2009), and 1.93 by that of adsorbing water (Drazin and Castro, 2015). r²SCAN+rVV10's shifts of the outer atoms, against 18 from diffraction on TiO2, Al2O3, MgO and ZnO: 64% off on average (our mark is 40%), and 12 are too large in size; 16 of 18 have the right sign. This missed our marks. A search with twice the effort, from another seed, found a lower form, by over 0.02 J/m², in 0 of 40 bare films that keep their phase. The largest gain was 0.00 J/m², or 0% of their mean surface energy. The records give the forms so found, but a film with no such start may have missed as much."], "members": [{"member": "monoclinic (P2₁/c), (001)", "r²SCAN+rVV10": 1.675, "r²SCAN": 1.444, "PBEsol": 1.404, "LDA": 1.657, "one-shot HSE06": 1.311, "HSE06": 1.314}, {"member": "polar orthorhombic (Pca2₁), (001)", "note": "It has left its phase, as it was cut. DFT relaxed no start in that phase."}, {"member": "polar orthorhombic (Pca2₁), (010)", "note": "It isn't the lowest form, as even at the crystal's own lattice a film that we count as having left this phase lies 0.11 J/m² lower in r²SCAN+rVV10.", "r²SCAN+rVV10": 2.082, "r²SCAN": 1.846, "PBEsol": 1.7, "LDA": 1.929, "one-shot HSE06": 1.733, "HSE06": 1.73}, {"member": "polar orthorhombic (Pca2₁), (100)", "note": "It has left its phase, as it was cut. The levels' k-mesh misses the film's lowest empty level, so its electron affinity and gap aren't given."}, {"member": "tetragonal (P4₂/nmc), (001)", "note": "It has left its phase, as it was cut. The levels' k-mesh misses the film's lowest empty level, so its electron affinity and gap aren't given."}, {"member": "tetragonal (P4₂/nmc), (110)", "note": "It isn't the lowest form, as even at the crystal's own lattice a film that we count as having left this phase lies 0.37 J/m² lower in r²SCAN+rVV10.", "r²SCAN+rVV10": 1.937, "r²SCAN": 1.701, "PBEsol": 1.604, "LDA": 1.842, "one-shot HSE06": 1.565, "HSE06": 1.564}], "agreement": {"margin": 0.02, "all methods": {"on_each_member's_sign": {"agree": 3, "disagree": 0}, "on_each_pair's_order": {"agree": 3, "disagree": 0}}, "r²SCAN against r²SCAN+rVV10": {"on_each_member's_sign": {"agree": 3, "disagree": 0}, "on_each_pair's_order": {"agree": 3, "disagree": 0}, "mean_difference": -0.234, "mean_absolute_difference_as_percent_of_the_mean_size": 12.3, "mean_absolute_difference_in_changes_between_members_as_percent_of_their_mean_size": 1.2}, "PBEsol against r²SCAN+rVV10": {"on_each_member's_sign": {"agree": 3, "disagree": 0}, "on_each_pair's_order": {"agree": 3, "disagree": 0}, "mean_difference": -0.329, "mean_absolute_difference_as_percent_of_the_mean_size": 17.3, "mean_absolute_difference_in_changes_between_members_as_percent_of_their_mean_size": 27.3}, "LDA against r²SCAN+rVV10": {"on_each_member's_sign": {"agree": 3, "disagree": 0}, "on_each_pair's_order": {"agree": 3, "disagree": 0}, "mean_difference": -0.0887, "mean_absolute_difference_as_percent_of_the_mean_size": 4.7, "mean_absolute_difference_in_changes_between_members_as_percent_of_their_mean_size": 33.2}, "one-shot HSE06 against r²SCAN+rVV10": {"on_each_member's_sign": {"agree": 3, "disagree": 0}, "on_each_pair's_order": {"agree": 3, "disagree": 0}, "mean_difference": -0.362, "mean_absolute_difference_as_percent_of_the_mean_size": 19.1, "mean_absolute_difference_in_changes_between_members_as_percent_of_their_mean_size": 5.7}, "HSE06 against r²SCAN+rVV10": {"on_each_member's_sign": {"agree": 3, "disagree": 0}, "on_each_pair's_order": {"agree": 3, "disagree": 0}, "mean_difference": -0.362, "mean_absolute_difference_as_percent_of_the_mean_size": 19.1, "mean_absolute_difference_in_changes_between_members_as_percent_of_their_mean_size": 5.2}}}, {"quantity": "the film's energy over the compound's usual crystal, in meV per cation", "methods_and_checks": ["Single points, in VASP unless another code is named, on r²SCAN+rVV10 structures that the learned potential PET-MAD searched, at 0 K with static nuclei. One-shot HSE06 is HSE06's energy and levels on r²SCAN+rVV10's orbitals, without self-consistency. r²SCAN+rVV10's bare surface energies, as means over Wulff shapes, against 17 measured on oxides, nearly all by calorimetry on powders: 28% off on average (our mark is 25%), and 7 are too large in size; the changes between them are 79% off (mark 50%), and 37 of 49 go the right way. This missed our marks. The measurements disagree too: monoclinic ZrO2 has 3.45 J/m² by its heat of solution (Radha et al., 2009), and 1.93 by that of adsorbing water (Drazin and Castro, 2015). r²SCAN+rVV10's shifts of the outer atoms, against 18 from diffraction on TiO2, Al2O3, MgO and ZnO: 64% off on average (our mark is 40%), and 12 are too large in size; 16 of 18 have the right sign. This missed our marks. A search with twice the effort, from another seed, found a lower form, by over 0.02 J/m², in 0 of 40 bare films that keep their phase. The largest gain was 0.00 J/m², or 0% of their mean surface energy. The records give the forms so found, but a film with no such start may have missed as much."], "members": [{"member": "monoclinic (P2₁/c), (001)", "r²SCAN+rVV10": 350.9, "r²SCAN": 302.6, "PBEsol": 294.1, "LDA": 347.1, "one-shot HSE06": 274.6, "HSE06": 275.2}, {"member": "polar orthorhombic (Pca2₁), (001)", "note": "It has left its phase, as it was cut. DFT relaxed no start in that phase.", "r²SCAN+rVV10": 350.9, "r²SCAN": 302.4, "PBEsol": 293.9, "LDA": 346.8, "one-shot HSE06": 274.6, "HSE06": 275.1}, {"member": "polar orthorhombic (Pca2₁), (010)", "note": "It isn't the lowest form, as even at the crystal's own lattice a film that we count as having left this phase lies 0.11 J/m² lower in r²SCAN+rVV10.", "r²SCAN+rVV10": 470.2, "r²SCAN": 436.2, "PBEsol": 407.9, "LDA": 443.6, "one-shot HSE06": 424.9, "HSE06": 424.6}, {"member": "polar orthorhombic (Pca2₁), (100)", "note": "It has left its phase, as it was cut. The levels' k-mesh misses the film's lowest empty level, so its electron affinity and gap aren't given.", "r²SCAN+rVV10": 323.8, "r²SCAN": 287.8, "PBEsol": 274.2, "LDA": 311.8, "one-shot HSE06": 272.9, "HSE06": 272.9}, {"member": "tetragonal (P4₂/nmc), (001)", "note": "It has left its phase, as it was cut. The levels' k-mesh misses the film's lowest empty level, so its electron affinity and gap aren't given.", "r²SCAN+rVV10": 323.8, "r²SCAN": 287.8, "PBEsol": 274.4, "LDA": 312.1, "one-shot HSE06": 273.6, "HSE06": 273.5}, {"member": "tetragonal (P4₂/nmc), (110)", "note": "It isn't the lowest form, as even at the crystal's own lattice a film that we count as having left this phase lies 0.37 J/m² lower in r²SCAN+rVV10.", "r²SCAN+rVV10": 460.6, "r²SCAN": 430.9, "PBEsol": 409.7, "LDA": 435.0, "one-shot HSE06": 419.5, "HSE06": 418.1}], "agreement": {"margin": 3.0, "all methods": {"on_each_member's_sign": {"agree": 6, "disagree": 0}, "on_each_pair's_order": {"agree": 8, "disagree": 0, "too_close_to_tell": 7}}, "r²SCAN against r²SCAN+rVV10": {"on_each_member's_sign": {"agree": 6, "disagree": 0}, "on_each_pair's_order": {"agree": 13, "disagree": 0, "too_close_to_tell": 2}, "mean_difference": -38.8, "mean_absolute_difference_as_percent_of_the_mean_size": 10.2, "mean_absolute_difference_in_changes_between_members_as_percent_of_their_mean_size": 12.0}, "PBEsol against r²SCAN+rVV10": {"on_each_member's_sign": {"agree": 6, "disagree": 0}, "on_each_pair's_order": {"agree": 12, "disagree": 0, "too_close_to_tell": 3}, "mean_difference": -54.3, "mean_absolute_difference_as_percent_of_the_mean_size": 14.3, "mean_absolute_difference_in_changes_between_members_as_percent_of_their_mean_size": 8.1}, "LDA against r²SCAN+rVV10": {"on_each_member's_sign": {"agree": 6, "disagree": 0}, "on_each_pair's_order": {"agree": 13, "disagree": 0, "too_close_to_tell": 2}, "mean_difference": -14.0, "mean_absolute_difference_as_percent_of_the_mean_size": 3.7, "mean_absolute_difference_in_changes_between_members_as_percent_of_their_mean_size": 15.7}, "one-shot HSE06 against r²SCAN+rVV10": {"on_each_member's_sign": {"agree": 6, "disagree": 0}, "on_each_pair's_order": {"agree": 9, "disagree": 0, "too_close_to_tell": 6}, "mean_difference": -56.7, "mean_absolute_difference_as_percent_of_the_mean_size": 14.9, "mean_absolute_difference_in_changes_between_members_as_percent_of_their_mean_size": 23.6}, "HSE06 against r²SCAN+rVV10": {"on_each_member's_sign": {"agree": 6, "disagree": 0}, "on_each_pair's_order": {"agree": 9, "disagree": 0, "too_close_to_tell": 6}, "mean_difference": -56.8, "mean_absolute_difference_as_percent_of_the_mean_size": 14.9, "mean_absolute_difference_in_changes_between_members_as_percent_of_their_mean_size": 22.5}}}, {"quantity": "the film's gap, in eV", "methods_and_checks": ["Single points, in VASP unless another code is named, on r²SCAN+rVV10 structures that the learned potential PET-MAD searched, at 0 K with static nuclei. One-shot HSE06 is HSE06's energy and levels on r²SCAN+rVV10's orbitals, without self-consistency. The crystals' ionisation energies in HSE06, one-shot or self-consistent, against 9 from photoemission on oxides and GaN: 7% off on average (our mark is 10%), and 3 are too large in size; the changes between them are 71% off (mark 50%), and 24 of 27 go the right way. This missed our marks. A search with twice the effort, from another seed, found a lower form, by over 0.02 J/m², in 0 of 40 bare films that keep their phase. The largest gain was 0.00 J/m², or 0% of their mean surface energy. The records give the forms so found, but a film with no such start may have missed as much. One-shot gaps are wider than self-consistent ones by 10% in TiO2, 32% in CeO2, and within 5% of them in our other compounds that had both."], "members": [{"member": "monoclinic (P2₁/c), (001)", "r²SCAN+rVV10": 4.21, "one-shot HSE06": 5.43, "HSE06": 5.31}, {"member": "polar orthorhombic (Pca2₁), (001)", "note": "It has left its phase, as it was cut. DFT relaxed no start in that phase.", "r²SCAN+rVV10": 4.21, "one-shot HSE06": 5.42, "HSE06": 5.31}, {"member": "polar orthorhombic (Pca2₁), (010)", "note": "It isn't the lowest form, as even at the crystal's own lattice a film that we count as having left this phase lies 0.11 J/m² lower in r²SCAN+rVV10.", "r²SCAN+rVV10": 4.11, "one-shot HSE06": 5.25, "HSE06": 5.15}, {"member": "polar orthorhombic (Pca2₁), (100)", "note": "It has left its phase, as it was cut. The levels' k-mesh misses the film's lowest empty level, so its electron affinity and gap aren't given."}, {"member": "tetragonal (P4₂/nmc), (001)", "note": "It has left its phase, as it was cut. The levels' k-mesh misses the film's lowest empty level, so its electron affinity and gap aren't given."}, {"member": "tetragonal (P4₂/nmc), (110)", "note": "It isn't the lowest form, as even at the crystal's own lattice a film that we count as having left this phase lies 0.37 J/m² lower in r²SCAN+rVV10.", "r²SCAN+rVV10": 3.84, "one-shot HSE06": 5.06, "HSE06": 4.94}], "agreement": {"margin": 0.05, "all methods": {"on_each_member's_sign": {"agree": 4, "disagree": 0}, "on_each_pair's_order": {"agree": 5, "disagree": 0, "too_close_to_tell": 1}}, "one-shot HSE06 against r²SCAN+rVV10": {"on_each_member's_sign": {"agree": 4, "disagree": 0}, "on_each_pair's_order": {"agree": 5, "disagree": 0, "too_close_to_tell": 1}, "mean_difference": 1.2, "mean_absolute_difference_as_percent_of_the_mean_size": 29.3, "mean_absolute_difference_in_changes_between_members_as_percent_of_their_mean_size": 20.7}, "HSE06 against r²SCAN+rVV10": {"on_each_member's_sign": {"agree": 4, "disagree": 0}, "on_each_pair's_order": {"agree": 5, "disagree": 0, "too_close_to_tell": 1}, "mean_difference": 1.08, "mean_absolute_difference_as_percent_of_the_mean_size": 26.5, "mean_absolute_difference_in_changes_between_members_as_percent_of_their_mean_size": 14.9}}}, {"quantity": "the crystal's ionisation energy through the film's faces, as their mean, in eV", "methods_and_checks": ["Single points, in VASP unless another code is named, on r²SCAN+rVV10 structures that the learned potential PET-MAD searched, at 0 K with static nuclei. One-shot HSE06 is HSE06's energy and levels on r²SCAN+rVV10's orbitals, without self-consistency. The crystals' ionisation energies in HSE06, one-shot or self-consistent, against 9 from photoemission on oxides and GaN: 7% off on average (our mark is 10%), and 3 are too large in size; the changes between them are 71% off (mark 50%), and 24 of 27 go the right way. This missed our marks. A search with twice the effort, from another seed, found a lower form, by over 0.02 J/m², in 0 of 40 bare films that keep their phase. The largest gain was 0.00 J/m², or 0% of their mean surface energy. The records give the forms so found, but a film with no such start may have missed as much. One-shot gaps are wider than self-consistent ones by 10% in TiO2, 32% in CeO2, and within 5% of them in our other compounds that had both."], "members": [{"member": "monoclinic (P2₁/c), (001)", "r²SCAN+rVV10": 7.82, "one-shot HSE06": 8.55, "HSE06": 8.54}, {"member": "polar orthorhombic (Pca2₁), (001)", "note": "It has left its phase, as it was cut. DFT relaxed no start in that phase."}, {"member": "polar orthorhombic (Pca2₁), (010)", "note": "It isn't the lowest form, as even at the crystal's own lattice a film that we count as having left this phase lies 0.11 J/m² lower in r²SCAN+rVV10.", "r²SCAN+rVV10": 7.67, "one-shot HSE06": 8.42, "HSE06": 8.43}, {"member": "polar orthorhombic (Pca2₁), (100)", "note": "It has left its phase, as it was cut. The levels' k-mesh misses the film's lowest empty level, so its electron affinity and gap aren't given."}, {"member": "tetragonal (P4₂/nmc), (001)", "note": "It has left its phase, as it was cut. The levels' k-mesh misses the film's lowest empty level, so its electron affinity and gap aren't given."}, {"member": "tetragonal (P4₂/nmc), (110)", "note": "It isn't the lowest form, as even at the crystal's own lattice a film that we count as having left this phase lies 0.37 J/m² lower in r²SCAN+rVV10.", "r²SCAN+rVV10": 8.18, "one-shot HSE06": 8.9, "HSE06": 8.93}], "agreement": {"margin": 0.05, "all methods": {"on_each_member's_sign": {"agree": 3, "disagree": 0}, "on_each_pair's_order": {"agree": 3, "disagree": 0}}, "one-shot HSE06 against r²SCAN+rVV10": {"on_each_member's_sign": {"agree": 3, "disagree": 0}, "on_each_pair's_order": {"agree": 3, "disagree": 0}, "mean_difference": 0.733, "mean_absolute_difference_as_percent_of_the_mean_size": 9.3, "mean_absolute_difference_in_changes_between_members_as_percent_of_their_mean_size": 5.9}, "HSE06 against r²SCAN+rVV10": {"on_each_member's_sign": {"agree": 3, "disagree": 0}, "on_each_pair's_order": {"agree": 3, "disagree": 0}, "mean_difference": 0.743, "mean_absolute_difference_as_percent_of_the_mean_size": 9.4, "mean_absolute_difference_in_changes_between_members_as_percent_of_their_mean_size": 7.8}}}, {"quantity": "the mean strain of the free lattice, in per cent", "methods_and_checks": ["Single points, in VASP unless another code is named, on r²SCAN+rVV10 structures that the learned potential PET-MAD searched, at 0 K with static nuclei. One-shot HSE06 is HSE06's energy and levels on r²SCAN+rVV10's orbitals, without self-consistency. It hasn't been checked against measurements. A search with twice the effort, from another seed, found a lower form, by over 0.02 J/m², in 0 of 40 bare films that keep their phase. The largest gain was 0.00 J/m², or 0% of their mean surface energy. The records give the forms so found, but a film with no such start may have missed as much."], "members": [{"member": "monoclinic (P2₁/c), (001)", "r²SCAN+rVV10": -1.05}, {"member": "polar orthorhombic (Pca2₁), (001)", "note": "It has left its phase, as it was cut. DFT relaxed no start in that phase.", "r²SCAN+rVV10": -0.74}, {"member": "polar orthorhombic (Pca2₁), (010)", "note": "It isn't the lowest form, as even at the crystal's own lattice a film that we count as having left this phase lies 0.11 J/m² lower in r²SCAN+rVV10.", "r²SCAN+rVV10": 0.15}, {"member": "polar orthorhombic (Pca2₁), (100)", "note": "It has left its phase, as it was cut. The levels' k-mesh misses the film's lowest empty level, so its electron affinity and gap aren't given.", "r²SCAN+rVV10": 0.75}, {"member": "tetragonal (P4₂/nmc), (001)", "note": "It has left its phase, as it was cut. The levels' k-mesh misses the film's lowest empty level, so its electron affinity and gap aren't given.", "r²SCAN+rVV10": 0.54}, {"member": "tetragonal (P4₂/nmc), (110)", "note": "It isn't the lowest form, as even at the crystal's own lattice a film that we count as having left this phase lies 0.37 J/m² lower in r²SCAN+rVV10.", "r²SCAN+rVV10": -1.34}]}]}